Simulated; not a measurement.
{"series": "A free film of a compound in the phase monoclinic (P2₁/c) with (010) faces, 6 layers of cations thick, at its crystal's own lattice, with 1 × (HCl taken up) on each face of the cell", "what_changes": "the compound", "about": "These values are gathered from the members' own records, and the series may have further members that aren't given here. A pair of members is compared in the methods that have both. The methods disagree on it if two put it in opposite orders, each by more than any stated margin, and it's otherwise too close to tell if one is within that margin. Signs are counted likewise. A percentage is null where the mean size is within the margin. Agreement between methods doesn't show that they're right.", "quantities": [{"quantity": "the mean surface energy of its two faces, against free HCl at 0 K, in J/m²", "methods_and_checks": ["Single points, in VASP unless another code is named, on r²SCAN+rVV10 structures that the learned potential PET-MAD searched, at 0 K with static nuclei. One-shot HSE06 is HSE06's energy and levels on r²SCAN+rVV10's orbitals, without self-consistency. It hasn't been checked against measurements. A search with twice the effort, from another seed, found a lower form, by over 0.02 J/m², in 3 of 34 films with an ending or moved ions that keep their phase. The largest gain was 0.09 J/m², or 8% of their mean surface energy. The records give the forms so found, but a film with no such start may have missed as much."], "members": [{"member": "HfO2", "note": "It lies on another cut of the crystal than the one that breaks the fewest bonds, on which it ended higher or left its phase. Its cut leaves part of a rumpled layer on each face, so each of its layers here joins parts of two. Like films may lie on either cut, and a difference between them can be mainly due to that. The bare film that its change counts from lies on another cut of the crystal, so that change includes rearranging the film from one cut to the other.", "r²SCAN+rVV10": 0.633, "r²SCAN": 0.463, "PBEsol": 0.409, "LDA": 0.475, "one-shot HSE06": 0.347, "HSE06": 0.34}, {"member": "ZrO2", "note": "It lies on another cut of the crystal than the one that breaks the fewest bonds, on which it ended higher or left its phase. Its cut leaves part of a rumpled layer on each face, so each of its layers here joins parts of two. Like films may lie on either cut, and a difference between them can be mainly due to that. The bare film that its change counts from lies on another cut of the crystal, so that change includes rearranging the film from one cut to the other.", "r²SCAN+rVV10": 0.566, "r²SCAN": 0.409, "PBEsol": 0.364, "LDA": 0.44, "one-shot HSE06": 0.309, "HSE06": 0.307}, {"member": "Hf0.5Zr0.5O2", "note": "It lies on another cut of the crystal than the one that breaks the fewest bonds, on which it ended higher or left its phase. Its cut leaves part of a rumpled layer on each face, so each of its layers here joins parts of two. Like films may lie on either cut, and a difference between them can be mainly due to that. The bare film that its change counts from lies on another cut of the crystal, so that change includes rearranging the film from one cut to the other.", "r²SCAN+rVV10": 0.599, "r²SCAN": 0.436, "PBEsol": 0.386, "LDA": 0.456, "one-shot HSE06": 0.328, "HSE06": 0.324}], "agreement": {"margin": 0.02, "all methods": {"on_each_member's_sign": {"agree": 3, "disagree": 0}, "on_each_pair's_order": {"agree": 1, "disagree": 0, "too_close_to_tell": 2}}, "r²SCAN against r²SCAN+rVV10": {"on_each_member's_sign": {"agree": 3, "disagree": 0}, "on_each_pair's_order": {"agree": 3, "disagree": 0}, "mean_difference": -0.163, "mean_absolute_difference_as_percent_of_the_mean_size": 27.3, "mean_absolute_difference_in_changes_between_members_as_percent_of_their_mean_size": 19.4}, "PBEsol against r²SCAN+rVV10": {"on_each_member's_sign": {"agree": 3, "disagree": 0}, "on_each_pair's_order": {"agree": 3, "disagree": 0}, "mean_difference": -0.213, "mean_absolute_difference_as_percent_of_the_mean_size": 35.5, "mean_absolute_difference_in_changes_between_members_as_percent_of_their_mean_size": 32.8}, "LDA against r²SCAN+rVV10": {"on_each_member's_sign": {"agree": 3, "disagree": 0}, "on_each_pair's_order": {"agree": 1, "disagree": 0, "too_close_to_tell": 2}, "mean_difference": -0.142, "mean_absolute_difference_as_percent_of_the_mean_size": 23.7, "mean_absolute_difference_in_changes_between_members_as_percent_of_their_mean_size": 47.8}, "one-shot HSE06 against r²SCAN+rVV10": {"on_each_member's_sign": {"agree": 3, "disagree": 0}, "on_each_pair's_order": {"agree": 1, "disagree": 0, "too_close_to_tell": 2}, "mean_difference": -0.271, "mean_absolute_difference_as_percent_of_the_mean_size": 45.3, "mean_absolute_difference_in_changes_between_members_as_percent_of_their_mean_size": 43.3}, "HSE06 against r²SCAN+rVV10": {"on_each_member's_sign": {"agree": 3, "disagree": 0}, "on_each_pair's_order": {"agree": 1, "disagree": 0, "too_close_to_tell": 2}, "mean_difference": -0.276, "mean_absolute_difference_as_percent_of_the_mean_size": 46.0, "mean_absolute_difference_in_changes_between_members_as_percent_of_their_mean_size": 50.7}}}, {"quantity": "the film's energy over the compound's usual crystal, against free HCl at 0 K, in meV per cation", "methods_and_checks": ["Single points, in VASP unless another code is named, on r²SCAN+rVV10 structures that the learned potential PET-MAD searched, at 0 K with static nuclei. One-shot HSE06 is HSE06's energy and levels on r²SCAN+rVV10's orbitals, without self-consistency. It hasn't been checked against measurements. A search with twice the effort, from another seed, found a lower form, by over 0.02 J/m², in 3 of 34 films with an ending or moved ions that keep their phase. The largest gain was 0.09 J/m², or 8% of their mean surface energy. The records give the forms so found, but a film with no such start may have missed as much."], "members": [{"member": "HfO2", "note": "It lies on another cut of the crystal than the one that breaks the fewest bonds, on which it ended higher or left its phase. Its cut leaves part of a rumpled layer on each face, so each of its layers here joins parts of two. Like films may lie on either cut, and a difference between them can be mainly due to that. The bare film that its change counts from lies on another cut of the crystal, so that change includes rearranging the film from one cut to the other.", "r²SCAN+rVV10": 173.6, "r²SCAN": 127.0, "PBEsol": 112.2, "LDA": 130.2, "one-shot HSE06": 95.1, "HSE06": 93.3}, {"member": "ZrO2", "note": "It lies on another cut of the crystal than the one that breaks the fewest bonds, on which it ended higher or left its phase. Its cut leaves part of a rumpled layer on each face, so each of its layers here joins parts of two. Like films may lie on either cut, and a difference between them can be mainly due to that. The bare film that its change counts from lies on another cut of the crystal, so that change includes rearranging the film from one cut to the other.", "r²SCAN+rVV10": 157.8, "r²SCAN": 114.1, "PBEsol": 101.4, "LDA": 122.7, "one-shot HSE06": 86.0, "HSE06": 85.6}, {"member": "Hf0.5Zr0.5O2", "note": "It lies on another cut of the crystal than the one that breaks the fewest bonds, on which it ended higher or left its phase. Its cut leaves part of a rumpled layer on each face, so each of its layers here joins parts of two. Like films may lie on either cut, and a difference between them can be mainly due to that. The bare film that its change counts from lies on another cut of the crystal, so that change includes rearranging the film from one cut to the other.", "r²SCAN+rVV10": 165.6, "r²SCAN": 120.6, "PBEsol": 106.6, "LDA": 125.9, "one-shot HSE06": 90.5, "HSE06": 89.4}], "agreement": {"margin": 3.0, "all methods": {"on_each_member's_sign": {"agree": 3, "disagree": 0}, "on_each_pair's_order": {"agree": 3, "disagree": 0}}, "r²SCAN against r²SCAN+rVV10": {"on_each_member's_sign": {"agree": 3, "disagree": 0}, "on_each_pair's_order": {"agree": 3, "disagree": 0}, "mean_difference": -45.1, "mean_absolute_difference_as_percent_of_the_mean_size": 27.2, "mean_absolute_difference_in_changes_between_members_as_percent_of_their_mean_size": 18.4}, "PBEsol against r²SCAN+rVV10": {"on_each_member's_sign": {"agree": 3, "disagree": 0}, "on_each_pair's_order": {"agree": 3, "disagree": 0}, "mean_difference": -58.9, "mean_absolute_difference_as_percent_of_the_mean_size": 35.6, "mean_absolute_difference_in_changes_between_members_as_percent_of_their_mean_size": 31.6}, "LDA against r²SCAN+rVV10": {"on_each_member's_sign": {"agree": 3, "disagree": 0}, "on_each_pair's_order": {"agree": 3, "disagree": 0}, "mean_difference": -39.4, "mean_absolute_difference_as_percent_of_the_mean_size": 23.8, "mean_absolute_difference_in_changes_between_members_as_percent_of_their_mean_size": 52.5}, "one-shot HSE06 against r²SCAN+rVV10": {"on_each_member's_sign": {"agree": 3, "disagree": 0}, "on_each_pair's_order": {"agree": 3, "disagree": 0}, "mean_difference": -75.1, "mean_absolute_difference_as_percent_of_the_mean_size": 45.4, "mean_absolute_difference_in_changes_between_members_as_percent_of_their_mean_size": 42.4}, "HSE06 against r²SCAN+rVV10": {"on_each_member's_sign": {"agree": 3, "disagree": 0}, "on_each_pair's_order": {"agree": 3, "disagree": 0}, "mean_difference": -76.2, "mean_absolute_difference_as_percent_of_the_mean_size": 46.0, "mean_absolute_difference_in_changes_between_members_as_percent_of_their_mean_size": 51.3}}}, {"quantity": "the film's gap, in eV", "methods_and_checks": ["Single points, in VASP unless another code is named, on r²SCAN+rVV10 structures that the learned potential PET-MAD searched, at 0 K with static nuclei. One-shot HSE06 is HSE06's energy and levels on r²SCAN+rVV10's orbitals, without self-consistency. The crystals' ionisation energies in HSE06, one-shot or self-consistent, against 9 from photoemission on oxides and GaN: 7% off on average (our mark is 10%), and 3 are too large in size; the changes between them are 71% off (mark 50%), and 24 of 27 go the right way. This missed our marks. A search with twice the effort, from another seed, found a lower form, by over 0.02 J/m², in 3 of 34 films with an ending or moved ions that keep their phase. The largest gain was 0.09 J/m², or 8% of their mean surface energy. The records give the forms so found, but a film with no such start may have missed as much. With hydrogen on the faces, the levels depend on which of several nearly tied arrangements is lowest. In 33 of our first 94 watered films with several forms, those within 0.1 eV of each other differed by over 0.5 eV in the vacuum's step, and by up to 1.9 eV, or 30% of an ionisation energy. One-shot gaps are wider than self-consistent ones by 10% in TiO2, 32% in CeO2, and within 5% of them in our other compounds that had both."], "members": [{"member": "HfO2", "note": "It lies on another cut of the crystal than the one that breaks the fewest bonds, on which it ended higher or left its phase. Its cut leaves part of a rumpled layer on each face, so each of its layers here joins parts of two. Like films may lie on either cut, and a difference between them can be mainly due to that. The bare film that its change counts from lies on another cut of the crystal, so that change includes rearranging the film from one cut to the other.", "r²SCAN+rVV10": 4.81, "one-shot HSE06": 6.02, "HSE06": 5.92}, {"member": "ZrO2", "note": "It lies on another cut of the crystal than the one that breaks the fewest bonds, on which it ended higher or left its phase. Its cut leaves part of a rumpled layer on each face, so each of its layers here joins parts of two. Like films may lie on either cut, and a difference between them can be mainly due to that. The bare film that its change counts from lies on another cut of the crystal, so that change includes rearranging the film from one cut to the other.", "r²SCAN+rVV10": 4.38, "one-shot HSE06": 5.56, "HSE06": 5.47}, {"member": "Hf0.5Zr0.5O2", "note": "It lies on another cut of the crystal than the one that breaks the fewest bonds, on which it ended higher or left its phase. Its cut leaves part of a rumpled layer on each face, so each of its layers here joins parts of two. Like films may lie on either cut, and a difference between them can be mainly due to that. The bare film that its change counts from lies on another cut of the crystal, so that change includes rearranging the film from one cut to the other.", "r²SCAN+rVV10": 4.51, "one-shot HSE06": 5.7, "HSE06": 5.61}], "agreement": {"margin": 0.05, "all methods": {"on_each_member's_sign": {"agree": 3, "disagree": 0}, "on_each_pair's_order": {"agree": 3, "disagree": 0}}, "one-shot HSE06 against r²SCAN+rVV10": {"on_each_member's_sign": {"agree": 3, "disagree": 0}, "on_each_pair's_order": {"agree": 3, "disagree": 0}, "mean_difference": 1.19, "mean_absolute_difference_as_percent_of_the_mean_size": 26.1, "mean_absolute_difference_in_changes_between_members_as_percent_of_their_mean_size": 7.0}, "HSE06 against r²SCAN+rVV10": {"on_each_member's_sign": {"agree": 3, "disagree": 0}, "on_each_pair's_order": {"agree": 3, "disagree": 0}, "mean_difference": 1.1, "mean_absolute_difference_as_percent_of_the_mean_size": 24.1, "mean_absolute_difference_in_changes_between_members_as_percent_of_their_mean_size": 4.7}}}, {"quantity": "the crystal's ionisation energy through the film's faces, as their mean, in eV", "methods_and_checks": ["Single points, in VASP unless another code is named, on r²SCAN+rVV10 structures that the learned potential PET-MAD searched, at 0 K with static nuclei. One-shot HSE06 is HSE06's energy and levels on r²SCAN+rVV10's orbitals, without self-consistency. The crystals' ionisation energies in HSE06, one-shot or self-consistent, against 9 from photoemission on oxides and GaN: 7% off on average (our mark is 10%), and 3 are too large in size; the changes between them are 71% off (mark 50%), and 24 of 27 go the right way. This missed our marks. A search with twice the effort, from another seed, found a lower form, by over 0.02 J/m², in 3 of 34 films with an ending or moved ions that keep their phase. The largest gain was 0.09 J/m², or 8% of their mean surface energy. The records give the forms so found, but a film with no such start may have missed as much. With hydrogen on the faces, the levels depend on which of several nearly tied arrangements is lowest. In 33 of our first 94 watered films with several forms, those within 0.1 eV of each other differed by over 0.5 eV in the vacuum's step, and by up to 1.9 eV, or 30% of an ionisation energy. One-shot gaps are wider than self-consistent ones by 10% in TiO2, 32% in CeO2, and within 5% of them in our other compounds that had both."], "members": [{"member": "HfO2", "note": "It lies on another cut of the crystal than the one that breaks the fewest bonds, on which it ended higher or left its phase. Its cut leaves part of a rumpled layer on each face, so each of its layers here joins parts of two. Like films may lie on either cut, and a difference between them can be mainly due to that. The bare film that its change counts from lies on another cut of the crystal, so that change includes rearranging the film from one cut to the other.", "r²SCAN+rVV10": 8.28, "one-shot HSE06": 9.02, "HSE06": 9.02}, {"member": "ZrO2", "note": "It lies on another cut of the crystal than the one that breaks the fewest bonds, on which it ended higher or left its phase. Its cut leaves part of a rumpled layer on each face, so each of its layers here joins parts of two. Like films may lie on either cut, and a difference between them can be mainly due to that. The bare film that its change counts from lies on another cut of the crystal, so that change includes rearranging the film from one cut to the other.", "r²SCAN+rVV10": 8.4, "one-shot HSE06": 9.13, "HSE06": 9.13}, {"member": "Hf0.5Zr0.5O2", "note": "It lies on another cut of the crystal than the one that breaks the fewest bonds, on which it ended higher or left its phase. Its cut leaves part of a rumpled layer on each face, so each of its layers here joins parts of two. Like films may lie on either cut, and a difference between them can be mainly due to that. The bare film that its change counts from lies on another cut of the crystal, so that change includes rearranging the film from one cut to the other.", "r²SCAN+rVV10": 8.35, "one-shot HSE06": 9.08, "HSE06": 9.07}], "agreement": {"margin": 0.05, "all methods": {"on_each_member's_sign": {"agree": 3, "disagree": 0}, "on_each_pair's_order": {"agree": 1, "disagree": 0, "too_close_to_tell": 2}}, "one-shot HSE06 against r²SCAN+rVV10": {"on_each_member's_sign": {"agree": 3, "disagree": 0}, "on_each_pair's_order": {"agree": 2, "disagree": 0, "too_close_to_tell": 1}, "mean_difference": 0.733, "mean_absolute_difference_as_percent_of_the_mean_size": 8.8, "mean_absolute_difference_in_changes_between_members_as_percent_of_their_mean_size": 8.3}, "HSE06 against r²SCAN+rVV10": {"on_each_member's_sign": {"agree": 3, "disagree": 0}, "on_each_pair's_order": {"agree": 1, "disagree": 0, "too_close_to_tell": 2}, "mean_difference": 0.73, "mean_absolute_difference_as_percent_of_the_mean_size": 8.7, "mean_absolute_difference_in_changes_between_members_as_percent_of_their_mean_size": 16.7}}}, {"quantity": "the energy of the change from the bare film, against free HCl at 0 K, in eV for each (HCl taken up)", "methods_and_checks": ["Single points, in VASP unless another code is named, on r²SCAN+rVV10 structures that the learned potential PET-MAD searched, at 0 K with static nuclei. One-shot HSE06 is HSE06's energy and levels on r²SCAN+rVV10's orbitals, without self-consistency. It hasn't been checked against measurements. A search with twice the effort, from another seed, found a lower form, by over 0.02 J/m², in 3 of 34 films with an ending or moved ions that keep their phase. The largest gain was 0.09 J/m², or 8% of their mean surface energy. The records give the forms so found, but a film with no such start may have missed as much."], "members": [{"member": "HfO2", "note": "It lies on another cut of the crystal than the one that breaks the fewest bonds, on which it ended higher or left its phase. Its cut leaves part of a rumpled layer on each face, so each of its layers here joins parts of two. Like films may lie on either cut, and a difference between them can be mainly due to that. The bare film that its change counts from lies on another cut of the crystal, so that change includes rearranging the film from one cut to the other.", "r²SCAN+rVV10": -1.912, "r²SCAN": -1.809, "PBEsol": -1.758, "LDA": -2.069, "one-shot HSE06": -1.785, "HSE06": -1.794}, {"member": "ZrO2", "note": "It lies on another cut of the crystal than the one that breaks the fewest bonds, on which it ended higher or left its phase. Its cut leaves part of a rumpled layer on each face, so each of its layers here joins parts of two. Like films may lie on either cut, and a difference between them can be mainly due to that. The bare film that its change counts from lies on another cut of the crystal, so that change includes rearranging the film from one cut to the other.", "r²SCAN+rVV10": -1.733, "r²SCAN": -1.637, "PBEsol": -1.618, "LDA": -1.907, "one-shot HSE06": -1.65, "HSE06": -1.654}, {"member": "Hf0.5Zr0.5O2", "note": "It lies on another cut of the crystal than the one that breaks the fewest bonds, on which it ended higher or left its phase. Its cut leaves part of a rumpled layer on each face, so each of its layers here joins parts of two. Like films may lie on either cut, and a difference between them can be mainly due to that. The bare film that its change counts from lies on another cut of the crystal, so that change includes rearranging the film from one cut to the other.", "r²SCAN+rVV10": -1.805, "r²SCAN": -1.705, "PBEsol": -1.675, "LDA": -1.976, "one-shot HSE06": -1.704, "HSE06": -1.71}], "agreement": {"margin": 0.03, "all methods": {"on_each_member's_sign": {"agree": 3, "disagree": 0}, "on_each_pair's_order": {"agree": 3, "disagree": 0}}, "r²SCAN against r²SCAN+rVV10": {"on_each_member's_sign": {"agree": 3, "disagree": 0}, "on_each_pair's_order": {"agree": 3, "disagree": 0}, "mean_difference": 0.0997, "mean_absolute_difference_as_percent_of_the_mean_size": 5.5, "mean_absolute_difference_in_changes_between_members_as_percent_of_their_mean_size": 3.9}, "PBEsol against r²SCAN+rVV10": {"on_each_member's_sign": {"agree": 3, "disagree": 0}, "on_each_pair's_order": {"agree": 3, "disagree": 0}, "mean_difference": 0.133, "mean_absolute_difference_as_percent_of_the_mean_size": 7.3, "mean_absolute_difference_in_changes_between_members_as_percent_of_their_mean_size": 21.8}, "LDA against r²SCAN+rVV10": {"on_each_member's_sign": {"agree": 3, "disagree": 0}, "on_each_pair's_order": {"agree": 3, "disagree": 0}, "mean_difference": -0.167, "mean_absolute_difference_as_percent_of_the_mean_size": 9.2, "mean_absolute_difference_in_changes_between_members_as_percent_of_their_mean_size": 9.5}, "one-shot HSE06 against r²SCAN+rVV10": {"on_each_member's_sign": {"agree": 3, "disagree": 0}, "on_each_pair's_order": {"agree": 3, "disagree": 0}, "mean_difference": 0.104, "mean_absolute_difference_as_percent_of_the_mean_size": 5.7, "mean_absolute_difference_in_changes_between_members_as_percent_of_their_mean_size": 24.6}, "HSE06 against r²SCAN+rVV10": {"on_each_member's_sign": {"agree": 3, "disagree": 0}, "on_each_pair's_order": {"agree": 3, "disagree": 0}, "mean_difference": 0.0973, "mean_absolute_difference_as_percent_of_the_mean_size": 5.4, "mean_absolute_difference_in_changes_between_members_as_percent_of_their_mean_size": 21.8}}}, {"quantity": "the mean surface stress, in N/m", "methods_and_checks": ["Single points, in VASP unless another code is named, on r²SCAN+rVV10 structures that the learned potential PET-MAD searched, at 0 K with static nuclei. One-shot HSE06 is HSE06's energy and levels on r²SCAN+rVV10's orbitals, without self-consistency. It hasn't been checked against measurements. A search with twice the effort, from another seed, found a lower form, by over 0.02 J/m², in 3 of 34 films with an ending or moved ions that keep their phase. The largest gain was 0.09 J/m², or 8% of their mean surface energy. The records give the forms so found, but a film with no such start may have missed as much."], "members": [{"member": "HfO2", "note": "It lies on another cut of the crystal than the one that breaks the fewest bonds, on which it ended higher or left its phase. Its cut leaves part of a rumpled layer on each face, so each of its layers here joins parts of two. Like films may lie on either cut, and a difference between them can be mainly due to that. The bare film that its change counts from lies on another cut of the crystal, so that change includes rearranging the film from one cut to the other.", "r²SCAN+rVV10": -1.23}, {"member": "ZrO2", "note": "It lies on another cut of the crystal than the one that breaks the fewest bonds, on which it ended higher or left its phase. Its cut leaves part of a rumpled layer on each face, so each of its layers here joins parts of two. Like films may lie on either cut, and a difference between them can be mainly due to that. The bare film that its change counts from lies on another cut of the crystal, so that change includes rearranging the film from one cut to the other.", "r²SCAN+rVV10": -1.05}, {"member": "Hf0.5Zr0.5O2", "note": "It lies on another cut of the crystal than the one that breaks the fewest bonds, on which it ended higher or left its phase. Its cut leaves part of a rumpled layer on each face, so each of its layers here joins parts of two. Like films may lie on either cut, and a difference between them can be mainly due to that. The bare film that its change counts from lies on another cut of the crystal, so that change includes rearranging the film from one cut to the other.", "r²SCAN+rVV10": -1.2}]}]}